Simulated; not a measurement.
{"formula": "C10H8B2N4F4", "space_group": "C2/m", "property": "band gap under pressure", "method": {"name": "r²SCAN+rVV10, from cells of slightly less and more volume with the shape and atoms relaxed, at 0 K", "program": "dft", "known_error": "In our tests of r²SCAN on nine mostly stiff crystals without moments, the gap's dE/d ln V was on average 1.0 eV from the measured one and its dE/dP 7 meV per GPa, though a soft crystal's error per GPa can be many times that."}, "notes": ["Its molecules, chains or layers are only weakly bound to one another, so the modulus, and any slope per GPa, is rough."], "caution": "The crystal's structure or ground state is in some doubt; see the notes after the results.", "structure": {"cell": {"a": 12.081, "b": 6.543, "c": 6.919, "beta": 106.14}, "sites": [["C", "4i", 0.094, 0, 0.3464], ["C", "4i", 0.2034, 0, 0.4797], ["C", "4i", 0.3116, 0, 0.442], ["C", "4i", 0.3333, 0, 0.7752], ["C", "4i", 0.3933, 0, 0.6292], ["H", "4i", 0.0842, 0, 0.186], ["H", "4i", 0.3246, 0, 0.2938], ["H", "4i", 0.3661, 0, 0.9367], ["H", "4i", 0.4858, 0, 0.6611], ["B", "4i", 0.1201, 0, 0.7804], ["N", "4i", 0.0031, 0, 0.6012], ["N", "4i", 0.2192, 0, 0.6853], ["F", "8j", 0.1195, 0.1729, 0.8965]], "relaxed_in": "r²SCAN+rVV10", "starting_structure": "a measured one from the Crystallography Open Database"}, "values": {"gap_slope_with_pressure_meV_per_GPa": -125, "gap_slope_with_log_volume_eV": 1.78, "least_direct_gap_slope_with_log_volume_eV": 1.78, "hydrostatic_bulk_modulus_GPa": 14.2}, "ground_state": {"method": "r²SCAN+rVV10", "program": "dft", "energy_above_hull_meV_per_atom": 237, "band_gap_eV": 1.65, "magnetic_order": "none"}, "notes_on_the_results": {"notes": ["With 2% less and more volume (steps of 0.02 in ln V), and the shape and atoms relaxed, the pressure changes by +0.30 and −0.26 GPa, which is a bulk modulus of 14.2 GPa. Each 1% of volume changes a by 0.22%, b by 0.39% and c by 0.24%, and the angles too.", "The r²SCAN+rVV10 gap changes by −36 meV when squeezed and by +35 meV when stretched, so dE/d ln V is 1.78 eV and dE/dP is −125.1 meV per GPa.", "The gap stays direct, so the least direct gap has nearly the same slope.", "The remaining notes are on the crystal's structure and ground state.", "In our tests on crystals of molecules, so narrow a gap in r²SCAN+rVV10 was typically 25 to 40% narrower than HSE06's, which may itself be too narrow."]}, "run_times": {"this_property": ["r²SCAN+rVV10 relaxation in a fixed cell, 9 runs (28 atoms, 144 k-points): from 8 s (2 steps) to 47 s (7 steps) on 16 vCPUs, summing to 3.0 min.", "r²SCAN+rVV10 single point with band energies, 3 runs (28 atoms, 48 k-points): from 9 s to 14 s (both of those: bands at 45 k-points) on 16 vCPUs (Intel Xeon), summing to 36 s.", "Together these used 57 vCPU-minutes."]}}